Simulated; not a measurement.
{"formula": "BeCdSi2P4", "space_group": "I-4", "property": "point defect", "of": {"defect": "Dy on Cd's site"}, "method": {"name": "HSE06 supercell at one k-point, with the atoms held where r²SCAN left them after a search in PBEsol, and corrected for its size, with the 4f electrons of Dy held in the core, as many as Dy³⁺ has", "program": "VASP 6.6.1, with our DFT code for the band gap and the permittivities, and pydefect 0.10.1 for the correction", "known_error": "This sort of defect wasn't checked systematically, but donors' levels deeper than 0.1 eV were 0.3 eV from measured ones on average, and anion vacancies' 0.5 eV; any level at which the 4f shell of Dy gains or loses an electron is missing, and so is any charge that needs one."}, "notes": ["Charges from +1 to −3 were calculated, in a supercell of 48 atoms whose images lie 10.0 Å apart. There, at one mean-value k-point, away from Γ, VASP relaxed 21 defect structures with PBEsol, and then, with r²SCAN, the best at each charge that the defect held. A relaxation stops, often at its first step in the second functional, once it is predicted to gain under 4 meV more in the first or 8 meV in the second, and that gain is counted. One that runs out of steps may have up to 50 meV left. The size correction (after Kumagai and Oba) uses a static permittivity of 11.1 to 11.3 by axis.", "Only the nearest neighbours are listed, so longer bonds may be left out.", "The remaining notes are on the crystal's structure and ground state.", "The gap in r²SCAN is typically 20 to 30% too narrow, by our tests."], "values": {"host_band_gap_eV": 2.06, "stable_charges": [1, 0], "transition_levels": [{"charges": "+1/0", "above_valence_band_eV": 1.83, "below_conduction_band_eV": 0.22}]}, "structure": {"cell": {"a": 5.376, "c": 10.466}, "sites": [["Be", "2a", 0, 0, 0], ["Cd", "2c", 0, 0.5, 0.25], ["Si", "2b", 0, 0, 0.5], ["Si", "2d", 0, 0.5, 0.75], ["P", "8g", 0.2257, 0.2668, 0.8856]], "relaxed_in": "r²SCAN", "starting_structure": "a calculated one from the Open Quantum Materials Database"}, "ground_state": {"method": "r²SCAN", "program": "our DFT code", "energy_above_hull_meV_per_atom": 48, "magnetic_order": "none"}, "notes_on_the_results": {"notes": ["VASP then ran HSE06 on four of the defect's structures and on the perfect cell, with the atoms held. Those are the states that were stable in r²SCAN or might become so, and the hybrid hasn't tested any other charge. The valence-band top is the perfect cell's highest level, moved by r²SCAN's step from its k-point to the true top, and the gap of 2.1 eV is HSE06's by our DFT code.", "As the Fermi level rises through the gap, the defect's charge goes from +1 to 0. (+1/0) lies 1.83 eV above the valence-band top and 0.22 eV below the conduction-band bottom. No negative state was found to be stable in the gap (though the crossing (0/−1) lies only 0.04 eV inside the conduction band).", "Counting from the valence-band top, the study from r²SCAN's energies, in the same gap, has (+1/0) at 1.82 eV.", "At a charge of +1, it has 4 P at 2.63 Å, where Cd had 4 P at 2.50 Å. At a charge of 0, with one unpaired electron and 47% of the atoms' spin on one Dy, it has 4 P at 2.59 to 2.68 Å, where Cd had 4 P at 2.50 Å, and lies 0.4 Å off the site.", "The 4f electrons of Dy are held in the core, so any band edge, level or trapping that they would bring is left out. At a charge of −1 the extra electrons spread widely from each of the search's usual starting structures that settled in PBEsol, whose conduction band lies too low. So four distorted starting structures were relaxed again at a k-point where that band lies 0.12 eV higher. The lowest structure that kept those electrons localised wasn't the best at that charge back at the usual k-point. A DX centre isn't ruled out."]}, "run_times": {"this_property": ["Our DFT code, r²SCAN single point (8 atoms, 75 k-points): 6 s on 4 vCPUs (Intel Xeon Platinum 8488C).", "Our DFT code, HSE06 single point with band energies (8 atoms, 75 k-points, bands at 3 k-points): 46 s on 16 vCPUs (AMD EPYC).", "Our DFT code, r²SCAN single point with band energies (8 atoms, 128 k-points, bands at 4 k-points): 6 s on 4 vCPUs (AMD EPYC).", "Our DFT code, r²SCAN DFPT Γ-point phonons, permittivity and Born charges with their ground state (8 atoms, 5×5×5 k-mesh, further k-points of its own for the field's response): 25 s on 16 vCPUs (AMD EPYC).", "pydefect, finite-size charge corrections, 28 runs: 2 to 3 s each on 4 vCPUs (AMD EPYC), summing to 67 s.", "Its runs, timed or not, include those on the perfect crystal, and the semilocal search for the defect's structures."]}}